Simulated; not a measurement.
{"property": "capture of carriers at a defect's level", "host": "diamond", "formula": "C", "space_group": "Fd-3m", "defect": "Mg on a site of C next to Mg on a site of C", "symbol": "Mg_C–Mg_C", "level": "(-1/-2)", "series": ["Capture at the levels of Mg_C–Mg_C in diamond", "Capture at the (-1/-2) level of Mg_C in diamond, alone and with a neighbouring defect"], "method": "Every value is calculated by DFT, and not measured, in our plane-wave PAW DFT code. Each is under its method's name: the screened hybrid HSE06; DD-r²SCAN, which is r²SCAN with a share of 1/ε∞ = 0.173 of unscreened exact exchange; the middle-range hybrid HISS; or plain r²SCAN, whose gap is too narrow. The cell has 216 sites, on r²SCAN's lattice, with a shifted 2×2×2 k-mesh and smooth cutoffs centred on 390 eV (HSE06, DD-r²SCAN, HISS and r²SCAN). Each charge's start came from a search of many sites, shapes and spins in r²SCAN and HSE06, on an earlier build, or from further HSE06 relaxations that bettered it. HSE06 relaxed those starts. To find two states that a downhill path joins, one charge's structure is then given the other charge and relaxed. Each method relaxed both states at those spins, and followed each along the line through the minima, with closed shells kept unpolarised. Lower electronic states were searched for at both minima's structures, and not at the other points. The points take a looser SCF tolerance than the default, which moved a test's energy by under 0.2 meV. Where the carrier leaves its orbital on the defect, the difference of the two curves is extended as a straight line. Levels have Kumagai and Oba's correction (Phys. Rev. B 89, 195205), and count from that method's own band edges. Cross-sections follow Alkauskas, Yan and Van de Walle (Phys. Rev. B 90, 075202), on each method's anharmonic curves. All take HSE06's electron–phonon coupling with the bands within 26 meV of the edge, uncorrected for the cell's charge, and a point charge's Sommerfeld factor at HSE06's harmonic mean mass. That analysis is by our own code. There is no spin–orbit coupling, dispersion term, vibrational entropy or narrowing of the gap by vibrations.", "lab_check": {"result": "This kind missed most of the marks that were set before it was compared with measurements. Only its levels passed. The figures are HSE06's, mostly for Si, Ge and GaN, and no gate oxide or silicon nitride was checked.", "levels": "Passed in HSE06 and DD-r²SCAN, and missed in the other two. 55 of 57 were found, and missed by 0.13 eV on average (10% of the gap), and by up to 0.67. DD-r²SCAN's missed by 0.13, HISS's by 0.18 and r²SCAN's by 0.28. Differences within a host missed by 0.14 eV, which is 90% of their mean size, though those over 0.2 eV had the right sign in 93% of pairs. The only three in oxides (Ga₂O₃ and ZnO) were all about 0.4 eV too shallow (34 to 71% of their depth). HSE06's gaps of GaN and AlN are 8% too narrow, and the other hybrids' 5 to 16% too wide. Oxides' gaps may be further off.", "relaxation_energies": "Missed. 20 were too large by 0.17 eV on average (53% of the measured mean), as an offset and not a factor, and the other hybrids' were larger still. In GaN about 0.07 eV of that comes from how the measured ones are defined. Changes within a host were good to 28%, and those over 0.1 eV had the right sign in 96% of pairs. Ten phonon energies were 37% too low, largely as they leave out the ions beyond the cell.", "light": "Missed. All 16 energies were too low, by 0.45 eV on average (17%; DD-r²SCAN's missed by 12% and HISS's by 11%) and by up to 1.3 in ZnO, though changes over 0.2 eV within a host all had the right sign. Ten widths in GaN were within 11% on average, but their order was unreliable.", "cross_sections": "Missed badly. 30 of 44 got a value. The 16 that release under three times their relaxation energy were off by a median factor of 10, and by up to 10⁵. The other 14 were off by a median factor of about 6,000, and by up to 10¹⁰ or more, nearly all too low, as were all 7 at attractive centres.", "barriers": "Missed. The cross-sections' own had a value for only 11, which missed by 0.02 eV on average, or as much as their size. Of the 16 classical barriers on the curves, 8 were under 0.1 eV, and the rest were 0.12 to 2.3 eV. So a high barrier or a small cross-section here doesn't show that the real capture is slow."}, "known_error": "A random sample, of 69 levels of 25 defects, was repeated in HSE06 in a cell about twice as large, at one k-point. In gaps over 2 eV the levels moved by 0.3% of the gap on average, the relaxation energies by 1.5% of their mean and the barriers by 5% of theirs. In narrower gaps those were 1.3%, 7% and 27%, the last mostly in a few cases. Cross-sections typically moved under twofold, but at worst by over 10⁵ (in Ge). By the later, fuller set of those repeats, about one in nine distances between the minima, and one in seven Huang–Rhys factors, moved by 10% or more. Searching 26 crossings in all coordinates changed their barriers by about 20% of their mean, and lowered 5 by over 0.1 eV. In a small cell, VASP's HSE06 repeated 172 sums of the two relaxation energies to 0.3% of their mean in the wider gaps, and to 0.5% in the narrower. In one more it ended in another electronic state, and was 55% higher. A barrier that rests on an extended curve is rough. Searching 61 defects again, with three times the random moves, found a lower state at 7 of their 183 stable charges (4%).", "definitions": "Q is the mass-weighted distance along the straight line from the higher charge's minimum (x = 0) to the lower's (x = 1). A charge's relaxation energy is its energy at the other's structure above its own minimum. Its phonon energy is from the cell's curvature along Q about that minimum, and its Huang–Rhys factor counts the phonons in its relaxation. A barrier on the curves is the least classical energy at which the two states meet, with the carrier at its band's edge. Tunnelling or a crossing off the line can make a real activation energy far lower, and a repulsive centre's field adds to it. Marcus's is (released − λ)²/4λ, for the mean relaxation energy λ, where the two are within twofold. A capture is inverted if it releases more than the final charge's relaxation energy. Light's energies are vertical ones, between the level and that band's edge. They're given where they lie in the gap and both charges keep the carrier on the defect, and don't show that it glows. A width is at half height, for a Gaussian. It takes one vibration along the line for all those in the cell, and so is narrower than they would give wherever soft and stiff ones both take part. A cross-section is for direct capture by many phonons alone, into one final structure, and is the coefficient over √(3kT/m), with the density-of-states mass. It leaves out capture through excited or hydrogen-like states, other vibrations, Auger capture and light, so a real one can be far larger. The carrier is taken to be in its band, though many oxides trap holes by themselves. A host's atom between the sites, with an empty site beside it, has sometimes just swung aside by about 1 Å, with its bonds whole. A small v is a vacancy.", "notes_with_values_in_HSE06_unless_they_name_another_method": ["Some of these results are doubtful; see the notes after them."], "band_gap_eV": {"HSE06": 5.29, "DD-r²SCAN": 5.59, "HISS": 6.02, "r²SCAN": 4.36}, "level_above_valence_band_eV": {"HSE06": 3.2, "DD-r²SCAN": 3.34, "HISS": 3.51, "r²SCAN": 2.78}, "distance_between_the_minima_u½Å": {"HSE06": 0.54, "DD-r²SCAN": 0.53, "HISS": 0.58, "r²SCAN": 0.48}, "longest_move_of_an_atom_Å": {"HSE06": 0.07, "DD-r²SCAN": 0.07, "HISS": 0.08, "r²SCAN": 0.06}, "states": [{"charge": -1, "net_spin_μB": 1, "structure_in_HSE06": "One Mg lies between the sites, with 9 C at 1.82 to 2.10 Å and 1 Mg at 2.10 Å. One Mg lies 0.55 Å from a 4-fold site of C, with 8 C at 1.95 to 2.59 Å and 1 Mg at 2.10 Å. Those two atoms are 2.10 Å apart.", "relaxation_energy_eV": {"HSE06": 0.16, "DD-r²SCAN": 0.17, "HISS": 0.21, "r²SCAN": 0.08}, "phonon_energy_meV": {"HSE06": 67, "DD-r²SCAN": 71, "HISS": 71, "r²SCAN": 65}, "Huang_Rhys_factor": {"HSE06": 2.3, "DD-r²SCAN": 2.4, "HISS": 2.9, "r²SCAN": 1.3}}, {"charge": -2, "net_spin_μB": 0, "structure_in_HSE06": "One Mg lies between the sites, with 9 C at 1.81 to 2.12 Å and 1 Mg at 2.12 Å. One Mg lies 0.49 Å from a 4-fold site of C, with 6 C at 1.94 to 2.31 Å and 1 Mg at 2.12 Å. A 4-fold site of C is empty, 1.07 Å from the Mg and 1.05 Å from the Mg. Those two atoms are 2.12 Å apart.", "relaxation_energy_eV": {"HSE06": 0.17, "DD-r²SCAN": 0.19, "HISS": 0.22, "r²SCAN": 0.14}, "phonon_energy_meV": {"HSE06": 71, "DD-r²SCAN": 75, "HISS": 77, "r²SCAN": 72}, "Huang_Rhys_factor": {"HSE06": 2.4, "DD-r²SCAN": 2.5, "HISS": 2.9, "r²SCAN": 1.9}}], "electron_capture": {"reaction": "Mg_C–Mg_C(-1) + e⁻ → Mg_C–Mg_C(-2)", "centre": "repulsive", "energy_released_eV": {"HSE06": 2.09, "DD-r²SCAN": 2.25, "HISS": 2.51, "r²SCAN": 1.58}, "barrier_on_the_curves_eV": {"HSE06": "over 2.5", "DD-r²SCAN": "over 2.5", "HISS": "over 2.5", "r²SCAN": "over 2.5"}, "Marcus's_barrier_eV": {"HSE06": "over 2.5", "DD-r²SCAN": "over 2.5", "HISS": "over 2.5", "r²SCAN": "over 2.5"}, "emitted_light_eV": {"HSE06": 1.92, "DD-r²SCAN": 2.06, "HISS": 2.29, "r²SCAN": 1.44}, "its_width_at_0_K_eV": {"HSE06": 0.26, "DD-r²SCAN": 0.28, "HISS": 0.31, "r²SCAN": 0.24}, "absorbed_light_that_frees_the_carrier_eV": {"HSE06": 2.25, "DD-r²SCAN": 2.42, "HISS": 2.72, "r²SCAN": 1.66}, "doubts_on_the_cross_section": "In HSE06 the capture releases over three times its relaxation energy, where one vibration gives far too little, and other routes usually take over. The coupling is that of one of several orbitals of nearly the same energy, so the carrier's own may differ.", "direct_multiphonon_cross_section_at_300_K_cm²": {"HSE06": "under 1e-24", "DD-r²SCAN": "under 1e-24", "HISS": "under 1e-24", "r²SCAN": "under 1e-24"}, "in_HSE06": {"coupling_eV_per_u½Å": 0.023, "coupling_taken_at": "Mg_C–Mg_C(-2)", "Sommerfeld_factor_at_300_K": 0.00065}}, "hole_capture": {"reaction": "Mg_C–Mg_C(-2) + h⁺ → Mg_C–Mg_C(-1)", "centre": "attractive", "energy_released_eV": {"HSE06": 3.2, "DD-r²SCAN": 3.34, "HISS": 3.51, "r²SCAN": 2.78}, "barrier_rests_on_an_extended_curve_in": "HSE06, DD-r²SCAN, HISS and r²SCAN", "barrier_on_the_curves_eV": {"HSE06": "over 2.5", "DD-r²SCAN": "over 2.5", "HISS": "over 2.5", "r²SCAN": "over 2.5"}, "Marcus's_barrier_eV": {"HSE06": "over 2.5", "DD-r²SCAN": "over 2.5", "HISS": "over 2.5", "r²SCAN": "over 2.5"}, "emitted_light_eV": {"HSE06": 3.05, "DD-r²SCAN": 3.17, "HISS": 3.3, "r²SCAN": 2.7}, "its_width_at_0_K_eV": {"HSE06": 0.24, "DD-r²SCAN": 0.25, "HISS": 0.28, "r²SCAN": 0.12}, "absorbed_light_that_frees_the_carrier_eV": {"HSE06": 3.37, "DD-r²SCAN": 3.52, "HISS": 3.73, "r²SCAN": 2.92}, "doubts_on_the_cross_section": "In HSE06 the capture releases over three times its relaxation energy, where one vibration gives far too little, and other routes usually take over. An attractive centre often captures much faster through its hydrogen-like states.", "direct_multiphonon_cross_section_at_300_K_cm²": {"HSE06": "under 1e-24", "DD-r²SCAN": "under 1e-24", "HISS": "under 1e-24", "r²SCAN": "under 1e-24"}, "in_HSE06": {"coupling_eV_per_u½Å": 0.039, "coupling_taken_at": "Mg_C–Mg_C(-1)", "Sommerfeld_factor_at_300_K": 32.0}}, "agreement_between_methods": {"the_level_lies": {"in the gap's upper half": "HSE06, DD-r²SCAN, HISS and r²SCAN"}, "the_lower_barrier_on_the_curves_is": {"neither, within 0.05 eV or both too high": "HSE06, DD-r²SCAN, HISS and r²SCAN"}, "the_electron's_capture_is": {"inverted": "HSE06, DD-r²SCAN, HISS and r²SCAN"}, "the_hole's_capture_is": {"inverted": "HSE06, DD-r²SCAN, HISS and r²SCAN"}, "range_of_λ_among_the_hybrids_as_percent_of_its_mean": 28}, "atoms_in_HSE06": {"orbital_that_takes_the_carrier": "By Löwdin's projections at x = 0.5 and one k-point, which can make like atoms differ, it has 47% on C9 (mostly p), 11% on C8 (mostly p) and 10% on C7 (mostly p), and 7% on the half of the atoms that is furthest from the defect.", "bonds_and_near_distances_that_change_most_Å_from_-1_to_-2": ["C9–Mg2 2.022 → 1.940", "C3–Mg2 2.235 → 2.305", "C2–Mg2 2.270 → 2.305", "C1–Mg2 2.271 → 2.305", "C10–Mg2 2.590 → 2.621", "C11–Mg2 2.590 → 2.621"], "columns": "atom | place at x = 0, in Å from the defect's middle | move to x = 1, in Å | moments at x = 0 and 1, in μB", "nearest_atoms": ["Mg1 | 0.60 -0.60 0.62 | -0.02 0.02 -0.03 | 0.00 0.00", "Mg2 | -0.60 0.60 -0.62 | -0.05 0.05 -0.01 | 0.06 0.00", "C1 | 0.94 1.16 0.95 | 0.00 0.01 0.01 | 0.00 0.00", "C2 | -1.16 -0.94 0.95 | -0.01 0.00 0.01 | 0.00 0.00", "C3 | 0.94 -0.94 -1.14 | 0.00 0.00 -0.01 | 0.01 0.00", "C4 | 1.81 0.14 1.82 | -0.01 0.00 0.00 | 0.00 0.00", "C5 | -0.14 -1.81 1.82 | 0.00 0.01 0.00 | 0.00 0.00", "C6 | 1.80 -1.80 -0.12 | -0.01 0.01 0.00 | 0.00 0.00", "C7 | -1.94 -0.08 -1.88 | 0.02 -0.02 -0.02 | 0.08 0.00", "C8 | 0.08 1.94 -1.88 | 0.02 -0.02 -0.02 | 0.09 0.00", "C9 | -1.93 1.94 0.10 | 0.02 -0.02 0.01 | 0.38 0.00", "C10 | 0.88 0.96 -2.72 | 0.01 0.00 -0.01 | 0.01 0.00", "C11 | -0.96 -0.88 -2.72 | 0.00 -0.01 -0.01 | 0.01 0.00"]}, "curves_in_HSE06": {"columns": "x | Q in u½Å | the cell's energy in eV above its own minimum, of Mg_C–Mg_C(-1) | of Mg_C–Mg_C(-2). Brackets mark a point that the curve leaves out, as one charge's electrons are changing their state there or before it, and a dash one that wasn't obtained.", "points": ["-4.10 | -2.20 | 2.602 | 4.104", "-3.01 | -1.61 | 1.400 | 2.575", "-1.97 | -1.05 | 0.599 | 1.437", "-0.95 | -0.51 | 0.139 | 0.632", "0.00 | 0.00 | 0.000 | 0.170", "0.25 | 0.13 | 0.010 | 0.096", "0.50 | 0.27 | 0.039 | 0.043", "0.75 | 0.40 | 0.088 | 0.011", "1.00 | 0.54 | 0.156 | 0.000", "1.90 | 1.02 | (0.329) | 0.145", "2.82 | 1.51 | – | 0.611", "3.73 | 2.00 | – | 1.412", "4.66 | 2.50 | – | 2.614"]}, "host_crystal": {"primitive_cell_Å": ["0.0000 1.7799 -1.7799", "-1.7799 -1.7799 0.0000", "0.0000 1.7799 1.7799"], "supercell_matrix": [[-3, 0, 3], [-3, 0, -3], [-3, -6, -3]], "nearest_image_Å": 10.7, "means_over_directions_in_r²SCAN": {"optical_permittivity": 5.78, "static_permittivity": 5.78}, "masses_of_one_band_and_valley_in_HSE06": {"electron": {"density_of_states": 0.48, "harmonic_mean": 0.37}, "hole": {"density_of_states": 0.61, "harmonic_mean": 0.33}}}, "notes_on_the_results": {"notes_with_values_in_HSE06_unless_they_name_another_method": ["In Mg_C–Mg_C(-1), Mg has left its site.", "In Mg_C–Mg_C(-2), Mg has left its site."]}, "run_times": ["HSE06 relaxation and search for lower electronic states in our DFT code, 3 runs (216 atoms): 22 to 28 s each on one H100.", "HSE06 in our DFT code: both charges' relaxations, the points of both curves, and the searches for lower electronic states (216 atoms): 222 s on one H100.", "HSE06 relaxation of the perfect supercell, and band edges in the primitive cell, in our DFT code (216 atoms): 9 s on one H200.", "HSE06 electron–phonon couplings with the band edges in our DFT code (216 atoms): 127 s on one H100.", "DD-r²SCAN in our DFT code: both charges' relaxations, the points of both curves, and the searches for lower electronic states (216 atoms): 208 s on one H100.", "DD-r²SCAN relaxation of the perfect supercell, and band edges in the primitive cell, in our DFT code (216 atoms): 15 s on one H200.", "HISS in our DFT code: both charges' relaxations, the points of both curves, and the searches for lower electronic states (216 atoms): 217 s on one H100.", "HISS relaxation of the perfect supercell, and band edges in the primitive cell, in our DFT code (216 atoms): 27 s on one H200.", "r²SCAN in our DFT code: both charges' relaxations, the points of both curves, and the searches for lower electronic states (216 atoms): 1,304 s on 32 vCPUs (AMD EPYC 9755).", "r²SCAN relaxation of the perfect supercell, and band edges in the primitive cell, in our DFT code (216 atoms): 27 s on 32 vCPUs (Intel Xeon)."]}